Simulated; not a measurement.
{"formula": "AgCrF5", "space_group": "C2/m", "property": "dielectric response", "method": {"name": "r²SCAN+U (U = 1 eV on Cr) finite displacements for the vibrations and the Born charges, by forces and Berry phases, and HSE06 perturbation theory for the electronic permittivity, at 0 K, in its magnetic order", "program": "dft", "known_error": "In our tests of this method on magnetic insulators in which HSE06 gave a value, most of them with a U, the electronic permittivity was typically 5% from the measured one (12 crystals, whose mean errors reached 10%), and the static one typically 7% (15, many measured at room temperature, whose mean errors reached 21%), but no tested crystal had a moment on a 4d or 5d metal."}, "notes": ["Perturbation theory here doesn't take r²SCAN with spin, so the electronic permittivity is HSE06's, on the same structure.", "The indices and the reflectance, at normal incidence, hold well below the gap and above the vibrations, and the polarisability is by Clausius and Mossotti's relation. A single permittivity is a mean over directions, and the single index and the reflectance follow from the mean electronic permittivity. The principal indices are listed lowest first, and the birefringence is their spread.", "Tensors have x along a and y in the plane of a and b, and a Born tensor is that of the atom at its site's listed position, with a row for each direction of the field. An element's sites are numbered in the structure's order.", "The listed frequencies are harmonic, at Γ and transverse, with each degenerate set given once, and a negative one is imaginary. Stability away from Γ wasn't calculated.", "The remaining notes are on the crystal's structure and ground state.", "r²SCAN+U can choose the wrong magnetic order, or give one to a crystal that really has none."], "caution": "Some of these results are doubtful; see the notes after them.", "structure": {"cell": {"a": 7.259, "b": 7.937, "c": 3.828, "beta": 116.25}, "sites": [["Ag", "2a", 0, 0, 0], ["Cr", "2b", 0, 0.5, 0], ["F", "2d", 0, 0.5, 0.5], ["F", "4g", 0, 0.2621, 0], ["F", "4i", 0.2088, 0, 0.7475]], "relaxed_in": "r²SCAN+U (U = 1 eV on Cr)", "starting_structure": "a calculated one from the Alexandria database"}, "values": {"static_permittivity": null, "electronic_permittivity": 2.82, "ionic_permittivity": null, "refractive_index": 1.68, "principal_refractive_indices": [1.513, 1.7, 1.81], "birefringence": 0.297, "reflectance_below_the_gap": 0.064, "electronic_polarisability_Å3_per_formula_unit": 8.91, "static_permittivity_tensor": null, "electronic_permittivity_tensor": [[3.24, 0, -0.18], [0, 2.89, 0], [-0.18, 0, 2.32]], "born_charges_e": [{"site": "Ag", "mean": 2.45, "tensor": [[2.92, 0, -0.59], [0, 2.74, 0], [-0.34, 0, 1.68]]}, {"site": "Cr", "mean": 3.43, "tensor": [[2.48, 0, 0.86], [0, 4.41, 0], [-0.27, 0, 3.42]]}, {"site": "F1", "mean": -1.18, "tensor": [[-0.76, 0, 0.54], [0, -0.53, 0], [0.8, 0, -2.26]]}, {"site": "F2", "mean": -1.27, "tensor": [[-0.5, 0, 0.01], [0, -2.8, 0], [0.01, 0, -0.5]]}, {"site": "F3", "mean": -1.08, "tensor": [[-1.81, 0, -0.42], [0, -0.51, 0], [-0.11, 0, -0.92]]}], "infrared_active_frequencies_cm-1": [97, 154, 169, 188, 210, 213, 276, 341, 382, 504, 537, 540], "permittivity_that_each_adds": null, "other_optical_frequencies_cm-1": [-56, 132, 229, 272, 448, 527], "highest_polar_longitudinal_frequency_cm-1": 714}, "ground_state": {"method": "r²SCAN+U", "program": "dft", "energy_above_hull_meV_per_atom": 33, "magnetic_order": "antiferromagnetic"}, "notes_on_the_results": {"notes": ["The static permittivity is too unsure to count as a result. A vibration at Γ is imaginary, at 56i cm⁻¹, so in r²SCAN+U the crystal would distort, unless zero-point motion or heat holds it. The ions' response holds only at a minimum. Moving the atoms along the vibration at 56i cm⁻¹ would lower the space group to P-1. As calculated, the static permittivity would be 5.96 along b, and from 5.30 to 6.41 in the plane of a and c, with a mean of 5.89.", "The lowest optical vibration's kinetic energy is 100% F, and the highest one's 74% F and 24% Cr.", "By site, the lowest vibration's kinetic energy is 57% F2 and 43% F3.", "Where the gap without exact exchange is narrow or closed, as it is here, HSE06's electronic permittivity can be far off.", "Whether it has a gap depends on its magnetic state, since it is a metal in at least one other that was tried.", "The structure's symmetry forbids piezoelectricity.", "For comparison, the crystal was relaxed again and calculated wholly in PBEsol, with a U of 5 eV on Ag and 2.8 eV on Cr. Its volume there is 0.4% larger. Its gap on the k-mesh is then 0.39 eV. That gives a mean electronic permittivity of 4.96 and no firm static one, with the lowest vibration at 58i cm⁻¹. That relaxation, and any run in PBEsol with phonons or Berry phases, count in this record's times, but not in its values.", "The remaining notes are on the crystal's structure and ground state.", "The crystal's relaxation began in space group Immm with 7 atoms in the primitive cell, and didn't keep that symmetry.", "The crystal has moments on Ag, which has no U, and in our tests on such compounds the gap in r²SCAN+U was typically a third of HSE06's."]}, "run_times": {"this_property": ["r²SCAN+U finite-difference Γ-point phonons with their ground state (14 atoms, 200 k-points, spin-polarised): 4.1 min on 16 vCPUs (AMD EPYC).", "r²SCAN+U single point with Berry-phase polarisation, 15 runs (14 atoms, 245 k-points, spin-polarised): 12 to 42 s each on 16 vCPUs (AMD EPYC), summing to 7.5 min.", "HSE06 single point (14 atoms, 45 k-points, spin-polarised): 2.9 min on 16 vCPUs (AMD EPYC).", "HSE06 DFPT permittivity and Born charges with their ground state (14 atoms, 45 k-points, further k-points of its own for the field's response, spin-polarised): 5.5 min on 32 vCPUs (AMD EPYC).", "PBEsol+U single point, 4 runs (14 atoms, spin-polarised): from 9 s (32 k-points, light settings) to 16 s (45 k-points) on 4 vCPUs (AMD EPYC), summing to 44 s.", "PBEsol+U single point, 2 runs (14 atoms, spin-polarised): 11 s (256 k-points) and 13 s (200 k-points) on 16 vCPUs (AMD EPYC).", "PBEsol+U search for the lowest filling of the orbitals, 2 runs (14 atoms, 18 k-points, spin-polarised, light settings): 5 to 8 s each on 4 vCPUs (AMD EPYC).", "PBEsol+U relaxation (14 atoms, 100 k-points, spin-polarised, 5 steps): 11 s on 16 vCPUs (AMD EPYC).", "PBEsol+U single point with band energies, 2 runs (14 atoms, 200 k-points, spin-polarised): 9 s (bands at 51 k-points) and 18 s (bands at 173 k-points) on 16 vCPUs (AMD EPYC).", "PBEsol+U DFPT Γ-point phonons, permittivity and Born charges with their ground state (14 atoms, 200 k-points, further k-points of its own for the field's response, spin-polarised): 2.6 min on 16 vCPUs (AMD EPYC).", "Together these used 7.8 vCPU-hours."]}}